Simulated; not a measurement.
{"formula": "La2O3", "space_group": "Ia-3", "property": "point defect", "of": {"defect": "F on O's site"}, "method": {"name": "DD-RSH-CAM supercell at one k-point, with the atoms relaxed from where r²SCAN left them after a search in PBEsol, and corrected for its size, with r²SCAN's changes of energy in a larger supercell of 160 atoms", "program": "VASP 6.6.1, with our DFT code for the band gap and the permittivities, and pydefect 0.10.1 for the correction", "known_error": "Seventeen donors' levels were 0.19 eV from measured ones on average, but the six deeper than 0.1 eV were 0.4 off and the worst 1.7; those tests had no larger supercell and no relaxation in the hybrid."}, "notes": ["Charges from +1 to −1 were calculated, in a supercell of 80 atoms whose images lie 11.4 Å apart. There, at one mean-value k-point, away from Γ, VASP relaxed twelve defect structures with PBEsol, and then, with r²SCAN, the best at each charge that the defect held. A relaxation stops, often at its first step in the second functional, once it is predicted to gain under 4 meV more in the first or 8 meV in the second, and that gain is counted. One that runs out of steps may have up to 50 meV left. The size correction (after Kumagai and Oba) uses a static permittivity of 17.3.", "Only the nearest neighbours are listed, so longer bonds may be left out.", "In our tests on nine oxides of Zn, Cd or main-group metals, DD-RSH-CAM's gap was always wider than the measured one, by 0.7 eV on average. So this gap may be too wide, and levels may lie nearer one edge or both than is given.", "The remaining notes are on the crystal's structure and ground state.", "The gap in r²SCAN is typically 20 to 30% too narrow, by our tests."], "caution": "Some of these results are doubtful; see the notes after them.", "structure": {"cell": {"a": 11.379}, "sites": [["La", "8a", 0, 0, 0], ["La", "24d", 0.2789, 0, 0.25], ["O", "48e", 0.102, 0.1393, 0.6285]], "relaxed_in": "r²SCAN", "starting_structure": "a calculated one from the Materials Project"}, "values": {"host_band_gap_eV": 6.22, "stable_charges": [1, 0], "transition_levels": [{"charges": "+1/0", "above_valence_band_eV": null, "below_conduction_band_eV": null}]}, "ground_state": {"method": "r²SCAN", "program": "our DFT code", "energy_above_hull_meV_per_atom": 0, "magnetic_order": "none"}, "notes_on_the_results": {"notes": ["VASP then relaxed the perfect cell and two of the defect's structures in DD-RSH-CAM, on the same lattice. The perfect cell's atoms moved by up to 0.01 Å, which gained 0.02 eV, and the defect's structures were given the same moves beforehand. The valence-band top is the perfect cell's highest level, moved by r²SCAN's step from its k-point to the true top. The gap of 6.22 eV is DD-RSH-CAM's by our DFT code on r²SCAN's structure, plus the 0.03 eV by which relaxing widened it at the cell's k-point. DD-RSH-CAM's share of exact exchange falls from 100% at short range to 25% at long range, which is the inverse of the crystal's electronic permittivity, and is half way between at 0.4 Å.", "A carrier that is widely spread in r²SCAN isn't shown to be localised in the hybrid. In so small a cell its exchange with itself and the size correction then make its level too deep, so that isn't settled.", "With r²SCAN, VASP also relaxed the states that are stable or nearly so in a larger supercell, of 160 atoms whose images lie 16.1 Å apart, and corrected them likewise. That changed their energies by 0.00 eV at +1. DD-RSH-CAM wasn't run in that cell, and its energies at those charges are given the same changes.", "As the Fermi level rises through the gap, the defect's charge goes from +1 to 0. (+1/0) isn't settled, and came out 5.34 eV above the valence-band top and 0.87 eV below the conduction-band bottom. No negative state was found to be stable in the gap.", "Counting from the valence-band top, the study from r²SCAN's energies, in HSE06's gap of 4.9 eV, has (+1/0) not settled.", "At a charge of +1, it has 4 La at 2.53 to 2.66 Å and 3 O at 3.02 to 3.08 Å, where O had 4 La at 2.41 to 2.50 Å and 3 O at 3.10 Å. At a charge of 0, with one unpaired electron and 81% of the atoms' spin on four La, it has 4 La at 2.52 to 2.66 Å and 2 O at 3.05 Å, where O had 4 La at 2.41 to 2.50 Å and 2 O at 3.10 Å.", "The defect's own relaxation in DD-RSH-CAM gained 0.01 eV at +1 and 0.02 eV at 0. At a charge of 0 the hybrid started from a structure that may spread the electron too far in so polar a crystal, so its level may be deeper.", "The following capture's numbers are only for information, and aren't settled, since its level isn't. At a charge of 0 the defect can capture a hole from the valence-band top, which frees 5.34 eV. The atoms then move, by 3.2 amu^½ Å in mass-weighted distance, and give 1.04 eV to phonons, so the emission peaks at 4.30 eV. Of that relaxation, 0.21 eV is the correction for the cell's size, mostly for the ions' polarisation beyond it. The motion and its forces are only those within the cell. By the forces that set off that motion, the phonons' mean energy is 47 meV, and so the Huang–Rhys factor is 22. That makes the band 0.52 eV wide at half its height in the cold, and 0.61 eV at 300 K. The two states' parabolas cross 4.4 eV up, which is the classical barrier to capture without light. Any error in DD-RSH-CAM's gap passes into these energies.", "Much of the conduction-band bottom lies on La, whose 4f levels r²SCAN misplaces, so the defect's levels are less sure than usual. At a charge of −1 the extra electrons spread widely from each of the search's usual starting structures that settled in PBEsol, whose conduction band lies too low. So four distorted starting structures were relaxed again at a k-point where that band lies 0.29 eV higher. The lowest structure that kept those electrons localised gave no such state back at the usual k-point, with its atoms held. A DX centre isn't ruled out.", "Another form of this crystal is 3 meV per atom lower, so this one may be unstable to a distortion that this supercell can't hold."]}, "run_times": {"this_property": ["Our DFT code, r²SCAN DFPT permittivity and Born charges with their ground state (40 atoms, 3×3×3 k-mesh, further k-points of its own for the field's response): 28 s on 16 vCPUs (AMD EPYC).", "Our DFT code, RPA@r²SCAN dielectric matrix at one q-point with its ground state (40 atoms, 1 k-point, 3,073 empty bands, 100 eV screening cutoff): 2.3 min on 16 vCPUs (AMD EPYC).", "Our DFT code, DD-RSH-CAM single point (40 atoms, 2×2×2 k-mesh): 1.8 min on 16 vCPUs (AMD EPYC).", "Our DFT code, DD-RSH-CAM's screened stand-in single point with band energies (40 atoms, 2×2×2 k-mesh, bands at 2 k-points): 3.0 min on 16 vCPUs (AMD EPYC).", "Our DFT code, r²SCAN single point (40 atoms, 3×3×3 k-mesh): 14 s on 4 vCPUs (AMD EPYC).", "Our DFT code, HSE06 single point with band energies (40 atoms, 2×2×2 k-mesh, bands at 2 k-points): 3.7 min on 16 vCPUs (AMD EPYC).", "Our DFT code, r²SCAN single point with band energies (40 atoms, 3×3×3 k-mesh, bands at 4 k-points): 11 s on 16 vCPUs (AMD EPYC).", "Our DFT code, r²SCAN DFPT Γ-point phonons, permittivity and Born charges with their ground state (40 atoms, 3×3×3 k-mesh, further k-points of its own for the field's response): 2.3 min on 16 vCPUs (AMD EPYC).", "pydefect, finite-size charge corrections, 22 runs: 2 to 3 s each on 4 vCPUs, summing to 57 s.", "Its runs, timed or not, include those on the perfect crystal, and the semilocal search for the defect's structures."]}}